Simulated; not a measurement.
{"property": "capture of carriers at a defect's level", "host": "rutile TiO₂", "formula": "TiO2", "space_group": "P4_2/mnm", "defect": "Hg on a site of Ti", "symbol": "Hg_Ti", "level": "(0/-1)", "method": "Every value is calculated by DFT, and not measured, in our plane-wave PAW DFT code. Each is under its method's name: the screened hybrid HSE06; DD-r²SCAN, which is r²SCAN with a share of 1/ε∞ = 0.143 of unscreened exact exchange; the middle-range hybrid HISS; or plain r²SCAN, whose gap is too narrow. The cell has 144 sites, on r²SCAN's lattice, with one mean-value k-point and smooth cutoffs centred on 510 eV (HSE06 and HISS) and 540 eV (DD-r²SCAN and r²SCAN). Each charge's start came from a search of many sites, shapes and spins in r²SCAN and HSE06. HSE06 relaxed those starts. To find two states that a downhill path joins, one charge's structure is then given the other charge and relaxed. Each method relaxed both states at those spins, and followed each along the line through the minima, with closed shells kept unpolarised. Lower electronic states were searched for at both minima's structures, and not at the other points. The points take a looser SCF tolerance than the default, which moved a test's energy by under 0.2 meV. Where the carrier leaves its orbital on the defect, the difference of the two curves is extended as a straight line. Levels have Kumagai and Oba's correction (Phys. Rev. B 89, 195205), and count from that method's own band edges. The ions beyond the cell are added, as a second vibration that a point charge displaces, to the relaxation energies, Huang–Rhys factors, light, barriers and cross-sections. Cross-sections follow Alkauskas, Yan and Van de Walle (Phys. Rev. B 90, 075202), on each method's anharmonic curves. All take HSE06's electron–phonon coupling with the bands within 26 meV of the edge, uncorrected for the cell's charge, and a point charge's Sommerfeld factor at HSE06's harmonic mean mass. That analysis is by our own code. There is no spin–orbit coupling, dispersion term, vibrational entropy or narrowing of the gap by vibrations.", "lab_check": {"result": "This kind missed most of the marks that were set before it was compared with measurements. Only its levels passed. The figures are HSE06's, mostly for Si, Ge and GaN, and no gate oxide or silicon nitride was checked.", "levels": "Passed in HSE06 and DD-r²SCAN, and missed in the other two. 55 of 57 were found, and missed by 0.13 eV on average (10% of the gap), and by up to 0.67. DD-r²SCAN's missed by 0.13, HISS's by 0.18 and r²SCAN's by 0.28. Differences within a host missed by 0.14 eV, which is 90% of their mean size, though those over 0.2 eV had the right sign in 93% of pairs. The only three in oxides (Ga₂O₃ and ZnO) were all about 0.4 eV too shallow (34 to 71% of their depth). HSE06's gaps of GaN and AlN are 8% too narrow, and the other hybrids' 5 to 16% too wide. Oxides' gaps may be further off.", "relaxation_energies": "Missed. 20 were too large by 0.17 eV on average (53% of the measured mean), as an offset and not a factor, and the other hybrids' were larger still. In GaN about 0.07 eV of that comes from how the measured ones are defined. Changes within a host were good to 28%, and those over 0.1 eV had the right sign in 96% of pairs. Ten phonon energies were 37% too low, largely as they leave out the ions beyond the cell.", "light": "Missed. All 16 energies were too low, by 0.45 eV on average (17%; DD-r²SCAN's missed by 12% and HISS's by 11%) and by up to 1.3 in ZnO, though changes over 0.2 eV within a host all had the right sign. Ten widths in GaN were within 11% on average, but their order was unreliable.", "cross_sections": "Missed badly. 30 of 44 got a value. The 16 that release under three times their relaxation energy were off by a median factor of 10, and by up to 10⁵. The other 14 were off by a median factor of about 6,000, and by up to 10¹⁰ or more, nearly all too low, as were all 7 at attractive centres.", "barriers": "Missed. The cross-sections' own had a value for only 11, which missed by 0.02 eV on average, or as much as their size. Of the 16 classical barriers on the curves, 8 were under 0.1 eV, and the rest were 0.12 to 2.3 eV. So a high barrier or a small cross-section here doesn't show that the real capture is slow."}, "known_error": "A random sample, of 69 levels of 25 defects, was repeated in HSE06 in a cell about twice as large, at one k-point. In gaps over 2 eV the levels moved by 0.3% of the gap on average, the relaxation energies by 1.5% of their mean and the barriers by 5% of theirs. In narrower gaps those were 1.3%, 7% and 27%, the last mostly in a few cases. Cross-sections typically moved under twofold, but at worst by over 10⁵ (in Ge). By the later, fuller set of those repeats, about one in nine distances between the minima, and one in seven Huang–Rhys factors, moved by 10% or more. Searching 26 crossings in all coordinates changed their barriers by about 20% of their mean, and lowered 5 by over 0.1 eV. In a small cell, VASP's HSE06 repeated 172 sums of the two relaxation energies to 0.3% of their mean in the wider gaps, and to 0.5% in the narrower. In one more it ended in another electronic state, and was 55% higher. A barrier that rests on an extended curve is rough. Searching 47 defects again, with three times the random moves, found a state that was over 0.1 eV lower at 5 of their 154 stable charges (3%), all in oxides.", "definitions": "Q is the mass-weighted distance along the straight line from the higher charge's minimum (x = 0) to the lower's (x = 1). A charge's relaxation energy is its energy at the other's structure above its own minimum. Its phonon energy is from the cell's curvature along Q about that minimum, and its Huang–Rhys factor counts the phonons in its relaxation. A barrier on the curves is the least classical energy at which the two states meet, with the carrier at its band's edge. Tunnelling or a crossing off the line can make a real activation energy far lower, and a repulsive centre's field adds to it. Marcus's is (released − λ)²/4λ, for the mean relaxation energy λ, where the two are within twofold. A capture is inverted if it releases more than the final charge's relaxation energy. Light's energies are vertical ones, between the level and that band's edge. They're given where they lie in the gap and both charges keep the carrier on the defect, and don't show that it glows. A width is at half height, for a Gaussian. It takes one vibration along the line for all those in the cell, and so is narrower than they would give wherever soft and stiff ones both take part. A cross-section is for direct capture by many phonons alone, into one final structure, and is the coefficient over √(3kT/m), with the density-of-states mass. It leaves out capture through excited or hydrogen-like states, other vibrations, Auger capture and light, so a real one can be far larger. The carrier is taken to be in its band, though many oxides trap holes by themselves. A host's atom between the sites, with an empty site beside it, has sometimes just swung aside by about 1 Å, with its bonds whole. A small v is a vacancy.", "notes_with_values_in_HSE06_unless_they_name_another_method": ["This host has a very soft polar vibration, so its values depend more than most on the cell and the lattice.", "In this host HSE06 traps a hole with no defect, about 0.23 eV from its band's edge, and an electron about 0.21 eV from its own. So a defect binds one only by as much as its level is deeper than that.", "Some of these results are doubtful; see the notes after them."], "band_gap_eV": {"HSE06": 3.42, "DD-r²SCAN": 3.47, "HISS": 4.16, "r²SCAN": 2.22}, "level_above_valence_band_eV": {"HSE06": 3.17, "DD-r²SCAN": 3.19, "HISS": 3.43, "r²SCAN": 2.3}, "distance_between_the_minima_u½Å": {"HSE06": 1.77, "DD-r²SCAN": 1.51, "HISS": 1.39, "r²SCAN": 1.08}, "longest_move_of_an_atom_Å": {"HSE06": 0.1, "DD-r²SCAN": 0.09, "HISS": 0.11, "r²SCAN": 0.05}, "part_of_each_relaxation_energy_from_ions_beyond_the_cell_eV": 0.26, "states": [{"charge": 0, "net_spin_μB": 0, "structure_in_HSE06": "One O lies between the sites, with 1 O at 1.44 Å and 2 Ti at 1.96 to 2.19 Å. One Hg lies on a 6-fold site of Ti, with 6 O at 2.13 to 2.69 Å. A 3-fold site of O is empty, 1.00 Å from the O and 1.80 Å from the Hg. Those two atoms are 2.69 Å apart.", "relaxation_energy_eV": {"HSE06": 0.93, "DD-r²SCAN": 0.84, "HISS": 1.11, "r²SCAN": 0.28}, "phonon_energy_meV": {"HSE06": 44, "DD-r²SCAN": 48, "HISS": 63, "r²SCAN": 15}, "Huang_Rhys_factor": {"HSE06": 18.0, "DD-r²SCAN": 15.0, "HISS": 16.0, "r²SCAN": 4.6}}, {"charge": -1, "net_spin_μB": 1, "structure_in_HSE06": "One O lies between the sites, with 1 O at 1.44 Å and 2 Ti at 1.96 to 2.20 Å. One Hg lies on a 6-fold site of Ti, with 6 O at 2.13 to 2.69 Å. A 3-fold site of O is empty, 1.00 Å from the O and 1.80 Å from the Hg. Those two atoms are 2.69 Å apart.", "relaxation_is_a_rough_one_from_an_extended_curve_in": "HSE06, DD-r²SCAN and HISS", "relaxation_energy_eV": {"HSE06": 0.79, "DD-r²SCAN": 0.63, "HISS": 1.08, "r²SCAN": 0.29}, "phonon_energy_meV": {"HSE06": 40, "DD-r²SCAN": 40, "HISS": 60, "r²SCAN": 15}, "Huang_Rhys_factor": {"HSE06": 16.0, "DD-r²SCAN": 12.0, "HISS": 16.0, "r²SCAN": 4.8}}], "electron_capture": {"reaction": "Hg_Ti(0) + e⁻ → Hg_Ti(-1)", "centre": "neutral", "energy_released_eV": {"HSE06": 0.25, "DD-r²SCAN": 0.29, "HISS": 0.73, "r²SCAN": -0.08}, "barrier_rests_on_an_extended_curve_in": "HSE06, DD-r²SCAN and HISS", "barrier_on_the_curves_eV": {"DD-r²SCAN": 0.05, "HISS": 0.03}, "Marcus's_barrier_eV": {"HSE06": 0.11, "DD-r²SCAN": 0.07, "HISS": 0.03, "r²SCAN": 0.12}, "absorbed_light_that_frees_the_carrier_eV": {"HSE06": 1.18, "DD-r²SCAN": 1.12, "HISS": 1.84, "r²SCAN": 0.2}, "direct_multiphonon_cross_section_at_300_K_cm²": {"HSE06": 2.2e-16, "DD-r²SCAN": 1.1e-15, "HISS": 1.4e-15, "r²SCAN": 4.8e-17}, "its_range_among_the_hybrids_in_decades": 0.8, "in_HSE06": {"coupling_eV_per_u½Å": 0.035, "coupling_taken_at": "Hg_Ti(-1)", "Sommerfeld_factor_at_300_K": 1.0, "coefficient_at_300_K_cm³_per_s": 2.7e-09, "cross_section_cm²": {"150 K": 1.4e-16, "450 K": 3.2e-16}, "its_activation_energy_near_300_K_eV": 0.03}}, "hole_capture": {"reaction": "Hg_Ti(-1) + h⁺ → Hg_Ti(0)", "centre": "attractive", "energy_released_eV": {"HSE06": 3.17, "DD-r²SCAN": 3.19, "HISS": 3.43, "r²SCAN": 2.3}, "barrier_on_the_curves_eV": {"r²SCAN": "over 2.5"}, "Marcus's_barrier_eV": {"HSE06": 1.55, "DD-r²SCAN": 2.06, "HISS": 1.24, "r²SCAN": "over 2.5"}, "emitted_light_eV": {"HSE06": 2.24, "DD-r²SCAN": 2.35, "HISS": 2.31, "r²SCAN": 2.01}, "its_width_at_0_K_eV": {"HSE06": 0.54, "DD-r²SCAN": 0.54, "HISS": 0.64, "r²SCAN": 0.37}, "doubts_on_the_cross_section": "In HSE06 the capture releases over three times its relaxation energy, where one vibration gives far too little, and other routes usually take over. The coupling along the line is very weak, as it is where symmetry forbids it, so other vibrations, or a band just past the edge, may carry the capture. An attractive centre often captures much faster through its hydrogen-like states.", "direct_multiphonon_cross_section_at_300_K_cm²": {"HSE06": "under 1e-24", "DD-r²SCAN": "under 1e-24", "HISS": "under 1e-24", "r²SCAN": "under 1e-24"}, "in_HSE06": {"coupling_eV_per_u½Å": 0.001, "coupling_taken_at": "Hg_Ti(-1)", "Sommerfeld_factor_at_300_K": 1.3}}, "agreement_between_methods": {"the_level_lies": {"in the gap's upper half": "HSE06, DD-r²SCAN and HISS", "outside the gap": "r²SCAN"}, "the_lower_barrier_on_the_curves_is": {"the electron's": "HSE06, DD-r²SCAN, HISS and r²SCAN"}, "the_electron's_capture_is": {"not inverted": "HSE06, DD-r²SCAN, HISS and r²SCAN"}, "the_hole's_capture_is": {"inverted": "HSE06, DD-r²SCAN, HISS and r²SCAN"}, "range_of_λ_among_the_hybrids_as_percent_of_its_mean": 41}, "atoms_in_HSE06": {"orbital_that_takes_the_carrier": "By Löwdin's projections at x = 0.5 and one k-point, which can make like atoms differ, it has 57% on Ti6 (mostly d), 8% on Ti5 (mostly d) and 8% on Ti3 (mostly d), and 77% on the half of the atoms that is furthest from the defect.", "bonds_and_near_distances_that_change_most_Å_from_0_to_-1": ["Ti6–O9 1.885 → 2.034", "Ti4–O9 2.065 → 1.938", "Ti3–O8 2.001 → 1.891", "Ti3–O10 1.876 → 1.978", "Ti6–O11 1.936 → 2.033", "Ti5–O11 1.966 → 1.877"], "columns": "atom | place at x = 0, in Å from the defect's middle | move to x = 1, in Å | moments at x = 0 and 1, in μB | Bader charges likewise", "nearest_atoms": ["O1 | 0.26 0.78 0.89 | -0.01 0.00 -0.01 | 0.00 0.00 | -0.67 -0.67", "Hg1 | -0.54 -0.80 -1.14 | 0.00 0.00 -0.01 | 0.00 0.00 | 1.22 1.21", "O2 | 0.60 1.97 1.63 | 0.00 0.00 -0.01 | 0.00 0.00 | -0.71 -0.71", "Ti1 | 1.94 1.46 0.15 | 0.00 0.00 0.00 | 0.00 0.00 | 2.40 2.39", "O3 | 0.91 -2.36 -1.23 | -0.01 -0.01 0.00 | 0.00 0.00 | -1.14 -1.14", "O4 | -2.12 0.64 -1.21 | 0.02 0.02 -0.01 | 0.00 0.00 | -1.13 -1.14", "Ti2 | -0.71 -0.89 1.92 | 0.01 -0.01 0.00 | 0.00 0.00 | 2.41 2.40", "O5 | -1.56 -1.81 0.54 | 0.00 0.00 -0.01 | 0.00 0.00 | -1.14 -1.15", "O6 | 0.37 0.11 -2.98 | 0.00 0.00 -0.01 | 0.00 0.00 | -1.14 -1.14", "O7 | -1.59 -1.86 -2.95 | -0.01 0.01 0.00 | 0.00 0.00 | -1.14 -1.14", "O8 | -4.34 0.01 0.27 | 0.03 0.04 -0.09 | 0.00 0.01 | -1.23 -1.24", "Ti3 | -5.25 -0.90 -1.26 | 0.03 0.01 0.08 | 0.00 0.05 | 2.46 2.43", "Ti4 | -7.53 -3.28 0.23 | 0.06 0.05 0.01 | 0.00 0.02 | 2.46 2.45", "Ti5 | -5.23 -0.81 4.67 | -0.02 -0.06 -0.05 | 0.00 0.06 | 2.46 2.43", "Ti6 | -5.25 -0.93 1.70 | 0.02 0.04 0.03 | 0.00 0.72 | 2.46 2.16", "O9 | -6.11 -1.78 0.24 | -0.04 -0.04 -0.08 | 0.00 0.01 | -1.22 -1.23", "O10 | -6.10 -1.79 -2.68 | 0.00 0.00 -0.03 | 0.00 0.00 | -1.22 -1.24", "O11 | -6.13 -1.77 3.21 | -0.03 -0.04 0.07 | 0.00 0.01 | -1.23 -1.23"]}, "curves_in_HSE06": {"columns": "x | Q in u½Å | the cell's energy in eV above its own minimum, of Hg_Ti(0) | of Hg_Ti(-1). Brackets mark a point that the curve leaves out, as one charge's electrons are changing their state there or before it, and a dash one that wasn't obtained.", "points": ["-1.70 | -3.01 | 2.630 | (2.787)", "-1.29 | -2.29 | 1.425 | (1.624)", "-0.88 | -1.55 | 0.621 | (0.861)", "-0.45 | -0.79 | 0.152 | (0.426)", "0.00 | 0.00 | 0.000 | (0.276)", "0.25 | 0.44 | 0.045 | (0.241)", "0.50 | 0.89 | 0.174 | 0.132", "0.75 | 1.33 | 0.385 | 0.036", "1.00 | 1.77 | 0.672 | 0.000", "1.50 | 2.66 | 1.473 | 0.158", "1.97 | 3.49 | 2.489 | 0.611", "2.45 | 4.35 | 3.821 | 1.410", "2.95 | 5.23 | 5.509 | 2.612"]}, "host_crystal": {"primitive_cell_Å": ["0.0000 0.0000 2.9532", "4.5962 0.0000 0.0000", "0.0000 4.5962 0.0000"], "supercell_matrix": [[3, 0, 2], [-3, 2, 0], [-3, 0, 2]], "nearest_image_Å": 12.8, "means_over_directions_in_r²SCAN": {"optical_permittivity": 7.0, "static_permittivity": 562.0, "mean_longitudinal_optical_phonon_meV": 95}, "masses_of_one_band_and_valley_in_HSE06": {"electron": {"density_of_states": 0.89, "harmonic_mean": 0.84}, "hole": {"density_of_states": 2.6, "harmonic_mean": 2.6}}}, "notes_on_the_results": {"notes_with_values_in_HSE06_unless_they_name_another_method": ["Hg_Ti(0) is never the lowest charge (a negative U), by at least 0.04 eV: +2 and -2 are equal at 0.87 eV from the valence band's edge.", "This Hg_Ti(-1) lies 2.21 eV above the lowest that was found at that charge, and so is metastable. The level between the two charges' lowest states is at 0.95 eV from the valence band's edge.", "Hg_Ti(-1) is never the lowest charge (a negative U), by at least 0.13 eV: +2 and -2 are equal at 0.87 eV from the valence band's edge.", "In DD-r²SCAN the carrier changes its orbital on the defect between the minima. The curves keep to one orbital, so barriers beyond that change are less sure.", "In r²SCAN the level lies outside the gap, so one of the two charges would give up its carrier to a band."]}, "run_times": ["HSE06 relaxation and search for lower electronic states in our DFT code, 4 runs (144 atoms): 26 to 64 s each on one H100.", "HSE06 in our DFT code: both charges' relaxations, the points of both curves, and the searches for lower electronic states (144 atoms): 186 s on one H100.", "HSE06 relaxation of the perfect supercell, and band edges in the primitive cell, in our DFT code (144 atoms): 18 s on one H200.", "HSE06 electron–phonon couplings with the band edges in our DFT code (144 atoms): 97 s on one H100.", "DD-r²SCAN in our DFT code: both charges' relaxations, the points of both curves, and the searches for lower electronic states (144 atoms): 226 s on one H100.", "DD-r²SCAN relaxation of the perfect supercell, and band edges in the primitive cell, in our DFT code (144 atoms): 30 s on one H200.", "HISS in our DFT code: both charges' relaxations, the points of both curves, and the searches for lower electronic states (144 atoms): 261 s on one H100.", "HISS relaxation of the perfect supercell, and band edges in the primitive cell, in our DFT code (144 atoms): 29 s on one H100.", "r²SCAN in our DFT code: both charges' relaxations, the points of both curves, and the searches for lower electronic states (144 atoms): 806 s on 32 vCPUs (AMD EPYC 9755).", "r²SCAN relaxation of the perfect supercell, and band edges in the primitive cell, in our DFT code (144 atoms): 14 s on 32 vCPUs (AMD EPYC)."]}